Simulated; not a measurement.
{"series": "Ions by the loss of H from CH₃₋ₙBrₙ, in the gas", "what_changes": "the number of H ligands that Br replaces, n", "about": "These values are gathered from the members' own records, and the series may have further members that aren't given here. A pair of members is compared in the methods that have both. The methods disagree on it if two put it in opposite orders, each by more than any stated margin, and it's otherwise too close to tell if one is within that margin. Signs are counted likewise. A percentage is null where the mean size is within the margin. Agreement between methods doesn't show that they're right.", "quantities": [{"quantity": "the threshold at 0 K of dissociative attachment, with the electron on what is lost, in eV", "methods_and_checks": ["A threshold is the least energy that an electron has to bring for the parts at rest, with no barrier or resonance calculated, and a negative one means that the step gives out energy. Single points in PySCF, in a triple-zeta basis with diffuse functions (quadruple zeta for CCSD(T)), on ωB97X-D3(BJ) structures, with a shared spin–orbit shift and, unless the value is vertical, zero-point energy. A member may never have been made. Each ion has the lowest form that any start reached. Other isomers weren't searched for, and may lie lower. Thresholds of attachment aren't checked against measurements."], "members": [{"member": "e⁻ + CH3 → CH2 + H⁻", "ωB97M-V": 3.95, "PBE0-D3(BJ)": 4.04, "r²SCAN-D4": 3.94, "B2GP-PLYP-D3(BJ)": 4.16, "CCSD(T)": 3.98}, {"member": "e⁻ + CH2Br → CHBr + H⁻", "note": "The methods disagree on the spin of CHBr: the triplet is lower in PBE0-D3(BJ), by up to 0.05 eV. The relaxed CHBr is taken as the singlet in every method. In the reference determinant of CCSD(T), CHBr is a mixture of spins (⟨S²⟩ is 0.43, against 0.00 for a pure singlet), which makes CCSD(T) less sure.", "ωB97M-V": 3.58, "PBE0-D3(BJ)": 3.93, "r²SCAN-D4": 3.74, "B2GP-PLYP-D3(BJ)": 3.9, "CCSD(T)": 3.63}, {"member": "e⁻ + CHBr2 → CBr2 + H⁻", "ωB97M-V": 2.96, "PBE0-D3(BJ)": 3.24, "r²SCAN-D4": 3.11, "B2GP-PLYP-D3(BJ)": 3.23, "CCSD(T)": 2.95}], "agreement": {"margin": 0.05, "all methods": {"on_each_member's_sign": {"agree": 3, "disagree": 0}, "on_each_pair's_order": {"agree": 3, "disagree": 0}}, "PBE0-D3(BJ) against ωB97M-V": {"on_each_member's_sign": {"agree": 3, "disagree": 0}, "on_each_pair's_order": {"agree": 3, "disagree": 0}, "mean_difference": 0.24, "mean_absolute_difference_as_percent_of_the_mean_size": 6.9, "mean_absolute_difference_in_changes_between_members_as_percent_of_their_mean_size": 26.3}, "r²SCAN-D4 against ωB97M-V": {"on_each_member's_sign": {"agree": 3, "disagree": 0}, "on_each_pair's_order": {"agree": 3, "disagree": 0}, "mean_difference": 0.1, "mean_absolute_difference_as_percent_of_the_mean_size": 3.1, "mean_absolute_difference_in_changes_between_members_as_percent_of_their_mean_size": 17.2}, "B2GP-PLYP-D3(BJ) against ωB97M-V": {"on_each_member's_sign": {"agree": 3, "disagree": 0}, "on_each_pair's_order": {"agree": 3, "disagree": 0}, "mean_difference": 0.267, "mean_absolute_difference_as_percent_of_the_mean_size": 7.6, "mean_absolute_difference_in_changes_between_members_as_percent_of_their_mean_size": 11.1}, "CCSD(T) against ωB97M-V": {"on_each_member's_sign": {"agree": 3, "disagree": 0}, "on_each_pair's_order": {"agree": 3, "disagree": 0}, "mean_difference": 0.0233, "mean_absolute_difference_as_percent_of_the_mean_size": 0.9, "mean_absolute_difference_in_changes_between_members_as_percent_of_their_mean_size": 6.1}}}, {"quantity": "the threshold at 0 K of dissociative ionisation, in eV", "methods_and_checks": ["A threshold is the least energy that an electron has to bring for the parts at rest, with no barrier or resonance calculated, and a negative one means that the step gives out energy. Single points in PySCF, in a triple-zeta basis with diffuse functions (quadruple zeta for CCSD(T)), on ωB97X-D3(BJ) structures, with a shared spin–orbit shift and, unless the value is vertical, zero-point energy. A member may never have been made. Each ion has the lowest form that any start reached. Other isomers weren't searched for, and may lie lower. The check that follows covers only the members that are marked as within it. On 16 measured thresholds of dissociative ionisation (of halomethanes, three hydrides and three carbonyls), ωB97M-V is off by a mean of 0.25 eV (2.1%), which passes the limit of 3% that was set beforehand, as do its trends."], "members": [{"member": "e⁻ + CH3 → CH2⁺ + H + 2 e⁻", "ωB97M-V": 14.99, "PBE0-D3(BJ)": 15.1, "r²SCAN-D4": 15.22, "B2GP-PLYP-D3(BJ)": 14.92, "CCSD(T)": 15.04}, {"member": "e⁻ + CH2Br → CHBr⁺ + H + 2 e⁻", "ωB97M-V": 13.33, "PBE0-D3(BJ)": 13.35, "r²SCAN-D4": 13.35, "B2GP-PLYP-D3(BJ)": 13.24, "CCSD(T)": 13.29}, {"member": "e⁻ + CHBr2 → CBr2⁺ + H + 2 e⁻", "ωB97M-V": 12.53, "PBE0-D3(BJ)": 12.45, "r²SCAN-D4": 12.37, "B2GP-PLYP-D3(BJ)": 12.39, "CCSD(T)": 12.51}], "agreement": {"margin": 0.05, "all methods": {"on_each_member's_sign": {"agree": 3, "disagree": 0}, "on_each_pair's_order": {"agree": 3, "disagree": 0}}, "PBE0-D3(BJ) against ωB97M-V": {"on_each_member's_sign": {"agree": 3, "disagree": 0}, "on_each_pair's_order": {"agree": 3, "disagree": 0}, "mean_difference": 0.0167, "mean_absolute_difference_as_percent_of_the_mean_size": 0.5, "mean_absolute_difference_in_changes_between_members_as_percent_of_their_mean_size": 7.7}, "r²SCAN-D4 against ωB97M-V": {"on_each_member's_sign": {"agree": 3, "disagree": 0}, "on_each_pair's_order": {"agree": 3, "disagree": 0}, "mean_difference": 0.03, "mean_absolute_difference_as_percent_of_the_mean_size": 1.0, "mean_absolute_difference_in_changes_between_members_as_percent_of_their_mean_size": 15.9}, "B2GP-PLYP-D3(BJ) against ωB97M-V": {"on_each_member's_sign": {"agree": 3, "disagree": 0}, "on_each_pair's_order": {"agree": 3, "disagree": 0}, "mean_difference": -0.1, "mean_absolute_difference_as_percent_of_the_mean_size": 0.7, "mean_absolute_difference_in_changes_between_members_as_percent_of_their_mean_size": 2.8}, "CCSD(T) against ωB97M-V": {"on_each_member's_sign": {"agree": 3, "disagree": 0}, "on_each_pair's_order": {"agree": 3, "disagree": 0}, "mean_difference": -0.00333, "mean_absolute_difference_as_percent_of_the_mean_size": 0.3, "mean_absolute_difference_in_changes_between_members_as_percent_of_their_mean_size": 3.7}}}, {"quantity": "the threshold at 0 K of dissociative attachment, with the electron on what remains, in eV", "methods_and_checks": ["A threshold is the least energy that an electron has to bring for the parts at rest, with no barrier or resonance calculated, and a negative one means that the step gives out energy. Single points in PySCF, in a triple-zeta basis with diffuse functions (quadruple zeta for CCSD(T)), on ωB97X-D3(BJ) structures, with a shared spin–orbit shift and, unless the value is vertical, zero-point energy. A member may never have been made. Each ion has the lowest form that any start reached. Other isomers weren't searched for, and may lie lower. Thresholds of attachment aren't checked against measurements."], "members": [{"member": "e⁻ + CH3 → CH2⁻ + H", "ωB97M-V": 4.06, "PBE0-D3(BJ)": 4.08, "r²SCAN-D4": 4.09, "B2GP-PLYP-D3(BJ)": 4.11, "CCSD(T)": 4.07}, {"member": "e⁻ + CH2Br → CHBr⁻ + H", "ωB97M-V": 2.92, "PBE0-D3(BJ)": 2.93, "r²SCAN-D4": 2.9, "B2GP-PLYP-D3(BJ)": 2.92, "CCSD(T)": 2.88}, {"member": "e⁻ + CHBr2 → CBr2⁻ + H", "ωB97M-V": 1.84, "PBE0-D3(BJ)": 1.8, "r²SCAN-D4": 1.7, "B2GP-PLYP-D3(BJ)": 1.79, "CCSD(T)": 1.75}], "agreement": {"margin": 0.05, "all methods": {"on_each_member's_sign": {"agree": 3, "disagree": 0}, "on_each_pair's_order": {"agree": 3, "disagree": 0}}, "PBE0-D3(BJ) against ωB97M-V": {"on_each_member's_sign": {"agree": 3, "disagree": 0}, "on_each_pair's_order": {"agree": 3, "disagree": 0}, "mean_difference": -0.00333, "mean_absolute_difference_as_percent_of_the_mean_size": 0.8, "mean_absolute_difference_in_changes_between_members_as_percent_of_their_mean_size": 2.7}, "r²SCAN-D4 against ωB97M-V": {"on_each_member's_sign": {"agree": 3, "disagree": 0}, "on_each_pair's_order": {"agree": 3, "disagree": 0}, "mean_difference": -0.0433, "mean_absolute_difference_as_percent_of_the_mean_size": 2.2, "mean_absolute_difference_in_changes_between_members_as_percent_of_their_mean_size": 7.7}, "B2GP-PLYP-D3(BJ) against ωB97M-V": {"on_each_member's_sign": {"agree": 3, "disagree": 0}, "on_each_pair's_order": {"agree": 3, "disagree": 0}, "mean_difference": 0.0, "mean_absolute_difference_as_percent_of_the_mean_size": 1.1, "mean_absolute_difference_in_changes_between_members_as_percent_of_their_mean_size": 4.5}, "CCSD(T) against ωB97M-V": {"on_each_member's_sign": {"agree": 3, "disagree": 0}, "on_each_pair's_order": {"agree": 3, "disagree": 0}, "mean_difference": -0.04, "mean_absolute_difference_as_percent_of_the_mean_size": 1.6, "mean_absolute_difference_in_changes_between_members_as_percent_of_their_mean_size": 4.5}}}]}